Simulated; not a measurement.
{"formula": "Ba6RhN2Br3", "space_group": "C2/m", "property": "orbital make-up of the electronic states", "method": {"name": "r²SCAN+rVV10, with Löwdin's projections of the states", "program": "our DFT code", "known_error": "In our tests on 61 crystals, our DFT code and VASP agreed within 0.05 eV on a centre and 1 point on a share nine times in ten, but another choice of orbitals often changes a share by 10 to 60% of itself, and typically moves a centre by 0.1 eV, or by 0.3 for an early metal's d and 0.7 for a metal's p."}, "notes": ["Our DFT code projects the states on free atoms' orbitals, made orthogonal by Löwdin's method, and our own script averages over energy, so counts and shares are approximate.", "A shell's centre is the mean energy of the middle 80% of its filled states, over all its element's atoms, and its marks are the means around their 10% and 90% points. Its count includes its share of the bonds, so a formally empty shell has one too.", "What a shell has below the lowest energy that is counted, as in the 2s bands of N, O and F, is left out, so its count can be short.", "Energies are from the valence-band top, and states are counted down to −12 eV, or −17 for Ba 5p. A shell may have gaps between its marks, so its centre is a mean and needn't be a level. Weight in a distant band can pull a mark far out, and the centre too.", "The shares of the highest filled and the lowest empty state are means over any states that are degenerate with them. Those within 0.3 eV can differ, since a flatter band nearby can outweigh that state.", "The empty d shell of Ba is projected on for the shares, and not for the counts.", "The d shell of Ba is wide enough to take in part of the neighbours' states, so its weight in the filled states can be too high.", "These states are calculated without spin–orbit coupling, which would split Ba 5p and Br 4p.", "The remaining notes are on the crystal's structure and ground state.", "In our tests on compounds of Rh, Ir, Pd, Pt or Au with oxygen or a halogen, the gap in r²SCAN+rVV10 was typically 30 to 50% narrower than HSE06's, which may itself be too wide."], "caution": "Some of these results are doubtful; see the notes after them.", "values": {"filled_shells": {"Ba 5p": {"electrons_per_atom": 6.0, "centre_eV": -12.65, "lower_mark_eV": -13.4, "upper_mark_eV": -11.9}, "Rh 4d": {"electrons_per_atom": 9.1, "centre_eV": -0.82, "lower_mark_eV": -1.1, "upper_mark_eV": -0.6}, "N 2p": {"electrons_per_atom": 4.7, "centre_eV": -0.47, "lower_mark_eV": -0.8, "upper_mark_eV": -0.2}, "Br 4p": {"electrons_per_atom": 5.7, "centre_eV": -4.03, "lower_mark_eV": -4.4, "upper_mark_eV": -3.5}}, "shares_within_0.3_eV_of_the_valence_band_top_percent": {"N 2p": 47, "Ba 5d": 25, "Rh 4d": 2, "Br 4p": 2, "the rest": 24}, "shares_within_0.3_eV_of_the_conduction_band_bottom_percent": {"Ba 5d": 77, "N 2p": 7, "Rh 4d": 2, "Br 4p": 1, "the rest": 13}, "shares_of_the_highest_filled_state_percent": {"Ba 5d": 38, "Br 4p": 6, "N 2p": 2, "the rest": 54}, "shares_of_the_lowest_empty_state_percent": {"Ba 5d": 72, "N 2p": 17, "Br 4p": 1, "the rest": 10}}, "structure": {"cell": {"a": 7.32, "b": 12.689, "c": 8.223, "beta": 107.34}, "sites": [["Ba", "4i", 0.2916, 0, 0.8109], ["Ba", "8j", 0.241, 0.1777, 0.1902], ["Rh", "2a", 0, 0, 0], ["N", "4g", 0, 0.3327, 0], ["Br", "2d", 0, 0.5, 0.5], ["Br", "4h", 0, 0.1621, 0.5]], "relaxed_in": "r²SCAN+rVV10", "starting_structure": "a calculated one from the Alexandria database"}, "ground_state": {"method": "r²SCAN+rVV10", "program": "our DFT code", "energy_above_hull_meV_per_atom": 0, "magnetic_order": "none"}, "notes_on_the_results": {"notes": ["The highest energy at which Ba 5p holds most of the states is −12.16 eV, and the next band begins 1.50 eV above that.", "The rest of the states lies in shells that aren't named, such as most elements' outer s, or in no orbital, as between the atoms. At the highest filled state it is so large that the named shells are a poor description. Most metals' empty p shells aren't projected on, so their neighbours' counts and shares take in part of that weight."]}, "run_times": {"this_property": ["Our DFT code, r²SCAN+rVV10 single point with density of states, 2 runs (12 atoms, 4×4×4 k-mesh, 567-point k-mesh for the density of states): 21 to 67 s each on 16 vCPUs.", "Of these, the runs added for the analysis of the shells (methods run: r²SCAN+rVV10) used 18 vCPU-minutes.", "Of these, the runs added for the analysis of the band edges (methods run: r²SCAN+rVV10) used 5.6 vCPU-minutes.", "A calculation may also rest on runs that weren't added for it."]}}